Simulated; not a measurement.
{"title": "A matched pair for the selective deposition of HfO₂: Hf(NMe₂)₄, with SiMe₃(NMe₂) as the inhibitor, on W(110) and on Si₃N₄", "precursor": "Hf(NMe₂)₄ [tetrakis(dimethylamido)hafnium]", "inhibitor": "SiMe₃(NMe₂) [(dimethylamino)trimethylsilane]", "co-reactant": "H₂O [water]", "series": ["Selective deposition: each precursor, after SiMe₃(NMe₂) [(dimethylamino)trimethylsilane], on two surfaces. The first is bare W(110), and the second is amorphous Si₃N₄ with 4.3 NH₂ and 4.3 NH per nm²", "Selective deposition: Hf(NMe₂)₄ [tetrakis(dimethylamido)hafnium], after each inhibitor, on two surfaces. The first is bare W(110), and the second is amorphous Si₃N₄ with 4.3 NH₂ and 4.3 NH per nm²", "Selective deposition: Hf(NMe₂)₄ [tetrakis(dimethylamido)hafnium], after SiMe₃(NMe₂) [(dimethylamino)trimethylsilane], on two surfaces. The first is bare W(110), and the second is each member in turn"], "method": "Plane-wave PAW DFT, on periodic slabs. Learned potentials quenched any glass and proposed the poses and paths, and r²SCAN+rVV10 refined the lowest, so it gives the structures, bond lengths and charges. The other functionals' energies are single points on those structures, with hybrids only where the slab has a gap. A lower pose or path may exist, and only a few sorts of first reaction were searched. On a layer those were up to three sorts at what is left of the surface, and one attack on the inhibitor.", "known_errors": "Such calculations failed our test of whether they predict a measured selectivity. A kinetic rule, which we fixed beforehand, turned their energies into a call of growth on one surface, on the other, or with no selectivity. It was right for 22 of 50 published cases (44%), where always saying “no selectivity” is right for 25. Of the 25 selective cases it got 6 and had 3 backwards, and it called 9 of the other 25 selective. Where all the functionals agreed it was right for 19 of 38. On 24 further cases it got 11, as does that same guess. This tests the slabs, the energies and that rule together, and says nothing of any one energy's accuracy. The simpler comparisons of rates that are given here weren't tested themselves, and neither they nor the methods' agreement should be read as a forecast of whether or where a film grows. Each surface is one small, ideal patch, which is taken to stay as it is. A rate is that of the most reactive site that was found, however scarce, so a face with few such sites can seem as reactive as one with many. Steps, grain boundaries, dirt, later reactions, the precursor's decomposition in the gas and the growth of nuclei are left out, so a ratio of first steps' rates isn't a film's selectivity. This method's transition states missed our check against measurements: r²SCAN+rVV10 put 18 of 19, mostly of small molecules on silicon and metals, lower against the gas than experiments do, and was off by 0.38 eV on average (76% of their mean size, or 3.7 decades in a rate at 250 °C), and rev-vdW-DF2 by 0.30 eV (59%). A second check judged r²SCAN+rVV10's mean errors by pass marks that we fixed beforehand. Its measurements are mostly of small molecules, and its desorptions mostly of weakly bound ones, near 200 K. The 55 free-energy barriers to desorption from metals were 22% off, mostly too high, which passes, but is no better than guessing one value for all (rev-vdW-DF2 was 30% off, mostly too low, and misses). Without Au and Ag r²SCAN+rVV10's error is 32%, which would miss. The 31 on bare oxides and graphite were 18% off, which passes (rev-vdW-DF2 was 29% off, and misses). The 20 prefactors of desorption were 1.5 decades off, mostly too high, which only just passes, but is no better than guessing one value for all. The 16 free-energy barriers to a first reaction on metals were 26% off, mostly too low, which misses (rev-vdW-DF2 was 26% off, mostly too low, and misses). The 14 free-energy barriers to a layer's decomposition on metals were 51% off, mostly too high, which misses, and is no better than guessing one value for all (rev-vdW-DF2 was 50% off, and misses). The worst was four times too high, in a perfect layer that left its fragments no free site, and 3 more layers gave no value. The 10 chances that a precursor reacts at a collision were 4.2 decades off, too high in 8, which misses, and is no better than guessing one value for all (rev-vdW-DF2 was 4.0 decades off, too high in 8, and misses). About half of those references are our estimates from the dose that saturates a face, whereas the calculation is for its best site. The 12 chances that H₂ or CH₄ reacts at a collision with a metal were 1.6 decades off, too high in 12, which passes (rev-vdW-DF2 was 1.0 decades off, too high in 10, and passes). The 43 full layers' densities were 27% off, which misses. On metals the outcome was right for 42 of 43 molecules that react on heating, and 18 of 27 that leave whole, which misses. Another 5 of its slowest cases hadn't ended. No rate was checked for a precursor of Mo, Ru or Hf, on a native oxide, or for any precursor on a layer. The Si₃N₄ slab isn't in its lowest form. The values here count from the slab as it was prepared, unless they say otherwise.", "definitions": "Energies are electronic ones, in eV, with no zero-point term. A binding energy, a top and a reaction energy count from the surface and the molecule apart, and are negative where they lie lower. A reaction's top is its highest saddle, or what stands in for one, and its products may lie higher still. Its barrier is that top above the whole molecule's bound state, as it's given. No barrier was searched between that state and the gas or a path's start, so the desorption barrier is taken as the binding's size. A reaction's values are those of the site where its path was followed, and its product may lie lower at another. A table of the fastest reaction's rates takes each method's own fastest at each temperature. But on a layer each reaction's way in from the gas was followed too, and gives the top where it's the harder step. A layer's loss counts from the intact layer, with any co-reactant apart. It's that of one of the better-held molecules, so a weaker one may go sooner, and the last ones later. A method that has no value for it is given r²SCAN+rVV10's in the fates. Those and the uptakes are a freshly dosed layer's, before any co-reactant. A star marks what is bound to the surface, and ·H a molecule or ligand that has taken up a hydrogen.", "rates": {"about": "Rates are by transition-state theory, from each named method's energies on r²SCAN+rVV10's structures, with a value for each temperature. The spread is the range of the methods' logarithms. rev-vdW-DF2 and optB88-vdW are close kin, so their agreement shows little. Gases are ideal, with their translation, rigid rotation, symmetry number and spin. Calculated vibrations are r²SCAN+rVV10's harmonic ones, of the whole molecule and of the surface's light atoms that it engages. A small imaginary one counts as real, and any under 50 cm⁻¹ is raised to that. Estimated vibrations come from a rule of ours, which turns a gas's rigid motions into soft vibrations and is fitted to calculated ones, so their prefactors are only typical ones. On 919 calculated states, most of them outside that fit, it misses the free energy's thermal part by 12% on average (about 13-fold in a rate at 280 °C), and by far more with bulky ligands, so it's shifted to match a like calculated state where there is one. For a bulky precursor that is bonded or reacting on an insulator's layer, that shift instead comes from fits of ours to how tightly its structure is held, made on about 4,000 calculated states. With each face left out in turn, they miss those states' thermal part by 5% on average (about threefold in a rate at 250 °C). They're less sure in the most crowded states, and at a top that is no saddle. On a conductor's layer the same fits are used, and are less sure, since they were made on insulators. They're corrected there by half of their mean miss on the clean face, for that precursor or else for others. Every site is taken to cover 0.2 nm², to match the calculated one, to ignore its neighbours and to trap each molecule that strikes it while it's empty. Desorption follows from that by detailed balance. “At once” marks a constant over kT/h, about 10¹³ s⁻¹, where this theory fails and no spread is given. A reaction's rate is how fast an unreacted site is converted for good, if that were its only reaction. A product can fall back until its by-product leaves, or until a further step uses it up, which is assumed to take a second. Only the time that a site spends unreacted is counted, so a rate can exceed that step's. A layer's group that leaves as a molecule counts as lost only once it's in the gas. An H atom that splits off an arriving molecule on a metal is assumed not to return. The rate includes the wait for a molecule, so it can't exceed the collisions, and methods that all reach that limit may still differ on the barrier. Tunnelling, other conformers and a weakly bound molecule's free gliding are left out, so the spread isn't the whole error. These are single steps on an ideal face, and not rates of growth.", "celsius": [150, 250, 350], "pressures_Pa": {"precursor": 10, "inhibitor": 100, "co-reactant": 100}}, "surfaces": {"W(110)": {"is": "bare W(110)", "work_function_eV": {"r²SCAN+rVV10": 4.99}}, "Si₃N₄": {"is": "amorphous Si₃N₄ with 4.3 NH₂ and 4.3 NH per nm²", "note": "This is one patch of 1.2 nm² of one glass, whose sites differ from each other and from other patches'. Its top has tetrahedra that share an edge, which may be unusually reactive.", "slab's_band_edges_from_the_vacuum_eV": {"r²SCAN+rVV10": {"highest_filled": -4.53, "lowest_empty": -0.76}, "HSE06-D3(BJ)": {"highest_filled": -5.15, "lowest_empty": -0.75}}}}, "precursor_on_the_clean_surfaces": {"W(110)": {"cell": "1.13 nm², 64 atoms before the gas, 3×3 k-points and 510 eV", "whole_molecule": {"held_by": "3 bonds between its Hf and the face's W and 3 bonds between its N and the face's W", "shortest_distances_Å": {"its Hf to the face's W": 2.97, "its N to the face's W": 2.3}, "its_most_stretched_bond": "Hf–N, by 7%", "bader_charge_of_the_bound_molecule_e": -0.37, "binding_energy_eV": {"r²SCAN+rVV10": -4.02, "rev-vdW-DF2": -3.41, "optB88-vdW": -3.36, "spread": "0.66 eV (16%)"}, "vibrations": "calculated", "desorption": {"log10_prefactor_per_second_at_250_C": 23.8, "log10_rate_constant_per_second": {"r²SCAN+rVV10": [-23.7, -14.6, -8.5], "rev-vdW-DF2": [-16.6, -8.8, -3.6], "optB88-vdW": [-15.9, -8.3, -3.2], "spread": [7.8, 6.3, 5.3]}}}, "fastest_reaction_by_r²SCAN+rVV10_at_250_C": {"equation": "Hf(NMe₂)₄ → C₈H₂₃HfN₄* + H*, by C–H scission", "sort": "scission of one of its C–H bonds", "lengths_at_its_top_Å": {"C–H, parting": 1.48}, "bader_charge_of_the_gas's_atoms_at_its_end_e": -1.24, "barrier_eV": {"r²SCAN+rVV10": 0.4, "rev-vdW-DF2": 0.37, "optB88-vdW": 0.44, "spread": "0.07 eV (18%)"}, "vibrations": "calculated", "log10_prefactor_per_second_at_250_C": 13.2}, "log10_rate_of_the_fastest_reaction_per_site_per_second": {"r²SCAN+rVV10": [4.1, 4.1, 4.0], "rev-vdW-DF2": [4.1, 4.1, 4.0], "optB88-vdW": [4.1, 4.1, 4.0], "spread": [0.0, 0.0, 0.0]}, "other_reactions": [{"equation": "Hf(NMe₂)₄ → Hf(NMe₂)₃* + NMe₂*", "doubts": ["Some of these results are doubtful; see the notes after them."], "notes_on_the_results": {"doubts": ["At 250 °C its product mostly falls back.", "One of its bonds parts where no saddle was located, so its saddle is that of another stage."]}}]}, "Si₃N₄": {"cell": "1.16 nm², 105 atoms before the gas, 1×1 k-points and 510 eV", "doubts": ["Some of these results are doubtful; see the notes after them."], "whole_molecule": {"held_by": "1 bond between its N and the face's Si and 2 bonds between its Hf and the face's N", "shortest_distances_Å": {"its N to the face's Si": 1.94, "its Hf to the face's N": 2.43}, "its_most_stretched_bond": "Hf–N, by 20%", "bader_charge_of_the_bound_molecule_e": -0.08, "binding_energy_eV": {"r²SCAN+rVV10": -1.25, "rev-vdW-DF2": -0.98, "optB88-vdW": -1.29, "HSE06-D3(BJ)": -1.34, "ωB97M-V": -1.46, "spread": "0.48 eV (38%)"}, "vibrations": "calculated", "desorption": {"log10_prefactor_per_second_at_250_C": 23.6, "log10_rate_constant_per_second": {"r²SCAN+rVV10": [10.5, 13.0, "at once"], "rev-vdW-DF2": ["at once", "at once", "at once"], "optB88-vdW": [9.9, 12.6, "at once"], "HSE06-D3(BJ)": [9.3, 12.1, "at once"], "ωB97M-V": [7.9, 10.9, 13.0]}}}, "fastest_reaction_by_r²SCAN+rVV10_at_250_C": {"equation": "N–H* + Hf(NMe₂)₄ → N–Hf(NMe₂)₃* + HNMe₂", "doubts": ["Some of these results are doubtful; see the notes after them."], "sort": "exchange of its NMe₂ with the face's N–H", "lengths_at_its_top_Å": {"N–H, parting": 1.32, "H–N, forming": 1.27, "Hf–N, forming": 2.56}, "barrier_eV": {"r²SCAN+rVV10": 0.34, "rev-vdW-DF2": 0.35, "optB88-vdW": 0.35, "HSE06-D3(BJ)": 0.41, "ωB97M-V": 0.47, "spread": "0.13 eV (38%)"}, "top_eV": {"r²SCAN+rVV10": -0.91, "rev-vdW-DF2": -0.63, "optB88-vdW": -0.94, "HSE06-D3(BJ)": -0.93, "ωB97M-V": -0.99, "spread": "0.36 eV (40%)"}, "reaction_energy_with_the_by_product_in_the_gas_eV": {"r²SCAN+rVV10": -0.33, "rev-vdW-DF2": -0.21, "optB88-vdW": -0.4, "HSE06-D3(BJ)": -0.52, "ωB97M-V": -0.39, "spread": "0.31 eV (94%)"}, "the_same_with_the_product_settled_to_a_lower_form_which_the_rates_do_not_use_eV": {"r²SCAN+rVV10": -1.11, "rev-vdW-DF2": -0.92, "optB88-vdW": -1.14, "HSE06-D3(BJ)": -1.28, "ωB97M-V": -1.27, "spread": "0.36 eV (32%)"}, "desorption_barrier_of_the_by_product_eV": {"r²SCAN+rVV10": 0.65, "rev-vdW-DF2": 0.51, "optB88-vdW": 0.64, "HSE06-D3(BJ)": 0.53, "ωB97M-V": 0.73, "spread": "0.22 eV (34%)"}, "vibrations": "calculated", "log10_prefactor_per_second_at_250_C": 13.1, "notes_on_the_results": {"doubts": ["A neighbouring proton served, and at the path's end its group hasn't got the reacting group's own in return.", "On its path the molecule comes near its periodic image, so the values include that contact."]}}, "log10_rate_of_the_fastest_reaction_per_site_per_second": {"r²SCAN+rVV10": [3.3, 1.8, 0.5], "rev-vdW-DF2": [0.6, -0.8, -1.7], "optB88-vdW": [3.8, 2.1, 0.8], "HSE06-D3(BJ)": [3.8, 2.1, 0.7], "ωB97M-V": [3.9, 2.6, 1.1], "spread": [3.3, 3.4, 2.8]}, "other_reactions": [{"equation": "Hf(NMe₂)₄ → HfC₈H₂₄N₄*, with new covalent bonds, with further changes of bonds", "doubts": ["Some of these results are doubtful; see the notes after them."], "r²SCAN+rVV10": {"top_eV": 0.07, "reaction_energy_eV": -2.14}, "notes_on_the_results": {"doubts": ["Bonds other than its own changed too, and the energies include that.", "Its reaction energy is that of a lower form of the product, to which no way was calculated."]}}], "notes_on_the_results": {"doubts": ["The bound molecule has a bond far longer than in the gas (Hf–N, by 20%), so it's only loosely called whole."]}}}, "inhibitor_on_the_clean_surfaces": {"W(110)": {"cell": "1.13 nm², 64 atoms before the gas, 3×3 k-points and 510 eV", "whole_molecule": {"held_by": "1 bond between its N and the face's W", "shortest_distances_Å": {"its N to the face's W": 2.41}, "its_most_stretched_bond": "Si–N, by 6%", "bader_charge_of_the_bound_molecule_e": -0.08, "binding_energy_eV": {"r²SCAN+rVV10": -1.38, "rev-vdW-DF2": -1.11, "optB88-vdW": -1.14, "spread": "0.27 eV (20%)"}, "vibrations": "calculated", "desorption": {"log10_prefactor_per_second_at_250_C": 19.1, "log10_rate_constant_per_second": {"r²SCAN+rVV10": [3.1, 6.2, 8.3], "rev-vdW-DF2": [6.4, 8.8, 10.5], "optB88-vdW": [6.1, 8.6, 10.2], "spread": [3.3, 2.6, 2.2]}}}, "fastest_reaction_by_r²SCAN+rVV10_at_250_C": {"equation": "SiMe₃(NMe₂) → C₅H₁₄NSi* + H*, by C–H scission", "doubts": ["Some of these results are doubtful; see the notes after them."], "sort": "scission of one of its C–H bonds", "lengths_at_its_top_Å": {"C–H, parting": 1.39}, "bader_charge_of_the_gas's_atoms_at_its_end_e": -1.13, "barrier_eV": {"r²SCAN+rVV10": 0.32, "rev-vdW-DF2": 0.34, "optB88-vdW": 0.43, "spread": "0.11 eV (34%)"}, "vibrations": "calculated", "log10_prefactor_per_second_at_250_C": 12.1, "notes_on_the_results": {"doubts": ["Its reaction energy is that of a lower form of the product, to which no way was calculated."]}}, "log10_rate_of_the_fastest_reaction_per_site_per_second": {"r²SCAN+rVV10": [5.4, 5.3, 5.3], "rev-vdW-DF2": [5.4, 5.3, 4.8], "optB88-vdW": [5.4, 5.2, 4.4], "spread": [0.0, 0.1, 0.9]}, "other_reactions": [{"equation": "SiMe₃(NMe₂) → SiMe₃* + NMe₂*", "doubts": ["Some of these results are doubtful; see the notes after them."], "notes_on_the_results": {"doubts": ["No path was found.", "On its path the molecule comes near its periodic image, so the values include that contact."]}}]}, "Si₃N₄": {"cell": "1.16 nm², 105 atoms before the gas, 1×1 k-points and 510 eV", "whole_molecule": {"held_by": "1 hydrogen bond between its N and the face's H", "shortest_distances_Å": {"its N to the face's H": 2.12}, "bader_charge_of_the_bound_molecule_e": 0.01, "binding_energy_eV": {"r²SCAN+rVV10": -0.71, "rev-vdW-DF2": -0.63, "optB88-vdW": -0.85, "HSE06-D3(BJ)": -0.76, "ωB97M-V": -0.79, "spread": "0.22 eV (31%)"}, "vibrations": "calculated", "desorption": {"log10_prefactor_per_second_at_250_C": 17.7, "log10_rate_constant_per_second": {"r²SCAN+rVV10": [10.6, 12.0, 12.9], "rev-vdW-DF2": [11.5, 12.8, "at once"], "optB88-vdW": [9.0, 10.7, 11.8], "HSE06-D3(BJ)": [10.0, 11.5, 12.5], "ωB97M-V": [9.7, 11.3, 12.3], "spread": [2.5, 2.1, null]}}}, "fastest_reaction_by_r²SCAN+rVV10_at_250_C": {"equation": "N–H* + SiMe₃(NMe₂) → N–SiMe₃* + HNMe₂", "sort": "exchange of its NMe₂ with the face's N–H", "lengths_at_its_top_Å": {"N–H, parting": 1.58, "H–N, forming": 1.1, "Si–N, forming": 2.41}, "barrier_eV": {"r²SCAN+rVV10": 1.38, "rev-vdW-DF2": 1.32, "optB88-vdW": 1.37, "HSE06-D3(BJ)": 1.37, "ωB97M-V": 1.45, "spread": "0.13 eV (9%)"}, "top_eV": {"r²SCAN+rVV10": 0.67, "rev-vdW-DF2": 0.69, "optB88-vdW": 0.52, "HSE06-D3(BJ)": 0.61, "ωB97M-V": 0.66, "spread": "0.17 eV (25%)"}, "reaction_energy_with_the_by_product_in_the_gas_eV": {"r²SCAN+rVV10": -0.42, "rev-vdW-DF2": -0.34, "optB88-vdW": -0.43, "HSE06-D3(BJ)": -0.54, "ωB97M-V": -0.44, "spread": "0.20 eV (48%)"}, "desorption_barrier_of_the_by_product_eV": {"r²SCAN+rVV10": 0.5, "rev-vdW-DF2": 0.45, "optB88-vdW": 0.59, "HSE06-D3(BJ)": 0.53, "ωB97M-V": 0.55, "spread": "0.14 eV (28%)"}, "vibrations": "calculated", "log10_prefactor_per_second_at_250_C": 11.4}, "log10_rate_of_the_fastest_reaction_per_site_per_second": {"r²SCAN+rVV10": [-9.9, -8.2, -7.1], "rev-vdW-DF2": [-10.1, -8.4, -7.2], "optB88-vdW": [-8.0, -6.8, -5.9], "HSE06-D3(BJ)": [-9.2, -7.7, -6.6], "ωB97M-V": [-9.8, -8.1, -7.0], "spread": [2.1, 1.6, 1.3]}}}, "inhibitor_layers": {"W(110)": {"form": "a layer of SiC₅H₁₄N from SiMe₃(NMe₂), held by C–W and N–W bonds (SiMe₃(NMe₂) → SiC₅H₁₄N* + ½ H₂)", "molecules_in_the_cell": 3, "molecules_per_nm2": 2.0, "height_Å": 5.4, "bonds_to_the_face": {"Si–W": {"for_each_molecule": 0.3, "mean_Å": 3.18}, "C–W": {"for_each_molecule": 2.3, "mean_Å": 2.36}, "N–W": {"for_each_molecule": 1.0, "mean_Å": 2.4}}, "share_of_the_face_hidden_from_above": 0.84, "widest_opening_from_above_Å": 1.4, "widest_opening_with_one_missing_Å": 7.0, "energy_of_adding_the_first_eV": {"r²SCAN+rVV10": -1.63, "rev-vdW-DF2": -1.39, "optB88-vdW": -1.34, "spread": "0.29 eV (18%)"}, "loss_by_heat": {"equation": "C₅H₁₄NSi* → CH₂* + C₄H₁₂NSi*", "doubts": ["Only the scission of one of each molecule's Si–C bonds was searched. Its other bonds may part far sooner.", "Some of these results are doubtful; see the notes after them."], "vibrations": "calculated and estimated", "log10_rate_of_crossing_its_top_per_molecule_per_second": {"r²SCAN+rVV10": [10.7, 11.0, 11.3], "rev-vdW-DF2": [10.5, 10.9, 11.1], "optB88-vdW": [9.7, 10.2, 10.6], "spread": [1.0, 0.8, 0.7]}, "notes_on_the_results": {"doubts": ["By r²SCAN+rVV10 at 250 °C its product mostly falls back, so its rate of crossing is an upper limit on its decomposing by this path.", "In C₅H₁₄NSi* → CH₂* + C₄H₁₂NSi* nothing was followed to the gas. Its products lie where the path ended, which may be far above their lowest places. So the molecule may decompose nearly as fast as it crosses that top."]}}, "loss_by_H₂O": {"equation": "C₅H₁₄NSi* + H₂O → SiMe₃(NMe₂) + OH*", "doubts": ["Some of these results are doubtful; see the notes after them."], "reaction_energy_with_the_by_product_in_the_gas_eV": {"r²SCAN+rVV10": 0.43, "rev-vdW-DF2": 0.32, "optB88-vdW": 0.3, "spread": "0.13 eV (30%)"}, "the_same_with_the_product_settled_to_a_lower_form_which_the_rates_do_not_use_eV": {"r²SCAN+rVV10": 0.1, "rev-vdW-DF2": 0.02, "optB88-vdW": 0.02, "spread": "0.08 eV (80%)"}, "vibrations": "calculated", "log10_rate_per_molecule_per_second": {"r²SCAN+rVV10": [-1.4, -0.8, -0.4], "rev-vdW-DF2": [-1.6, -1.0, -0.5], "optB88-vdW": [-0.6, -0.1, 0.2], "spread": [1.0, 0.9, 0.7]}, "notes_on_the_results": {"doubts": ["The layer is crowded, in that its weakest molecule gains 0.3 eV less than a lone one in r²SCAN+rVV10. Any one molecule's loss can relieve that, so a fast loss may only thin the layer."]}}}, "Si₃N₄": {"no_layer": "No layer was built, since by r²SCAN+rVV10 the whole molecule leaves within a second even at 100 °C, and no reaction that was found would leave a lasting product within an hour at 1 kPa and up to 400 °C."}}, "precursor_on_a_layer_with_one_molecule_missing": {"W(110)": {"note": "These take the layer as given, though r²SCAN+rVV10 doesn't show it to stay at 150 or 250 or 350 °C.", "cell": "1.48 nm², with 126 atoms in the slab and its layer, 2×2 k-points and a cutoff of 510 eV", "not_searched": ["No further reaction was searched, since in the learned potential the precursor reacts freely with the face itself."], "whole_molecule": {"held_by": "bonding of its Hf to the face's W and bonding of its N to the face's W", "shortest_distances_Å": {"its Hf to the face's W": 2.97}, "height_of_its_Hf_above_the_undisturbed_layer's_highest_heavy_atom_Å": -2.2, "bader_charge_of_the_bound_molecule_e": -0.47, "binding_energy_eV": {"r²SCAN+rVV10": -2.35, "rev-vdW-DF2": -1.78, "optB88-vdW": -1.86, "spread": "0.57 eV (24%)"}, "vibrations": "estimated", "desorption": {"log10_prefactor_per_second_at_250_C": 25.2, "log10_rate_constant_per_second": {"r²SCAN+rVV10": [-2.1, 3.1, 6.6], "rev-vdW-DF2": [4.7, 8.7, 11.3], "optB88-vdW": [3.8, 7.9, 10.7], "spread": [6.8, 5.6, 4.7]}}}, "fastest_reaction_by_r²SCAN+rVV10_at_250_C": {"equation": "Hf(NMe₂)₄ → C₈H₂₃HfN₄* + H*, by C–H scission", "doubts": ["Some of these results are doubtful; see the notes after them."], "sort": "scission of one of its C–H bonds", "lengths_at_its_top_Å": {"C–H, parting": 1.37}, "barrier_eV": {"r²SCAN+rVV10": 0.35, "rev-vdW-DF2": 0.31, "optB88-vdW": 0.34, "spread": "0.04 eV (11%)"}, "vibrations": "estimated", "log10_prefactor_per_second_at_250_C": 13.7, "notes_on_the_results": {"doubts": ["Its saddle wasn't followed down to the reactants and the products."]}}, "log10_rate_of_the_fastest_reaction_per_site_per_second": {"r²SCAN+rVV10": [4.1, 4.1, 4.0], "rev-vdW-DF2": [4.1, 4.1, 3.8], "optB88-vdW": [4.1, 4.1, 4.0], "spread": [0.0, 0.0, 0.2]}}}, "comparison": {"about": "These are calculated steps on ideal slabs, and no forecast of whether or where a film grows, even where the methods agree. A rule that we built on such steps called 22 of 50 published cases of selective deposition rightly (44%), where always saying “no selectivity” gets 25. What follows comes from the same states as the rates above. The precursor's uptake is how often an empty site gains it for at least a second. Where the bound molecule stays that long, every collision is assumed to count, less any that a calculated saddle before that state turns back. Otherwise it's the collisions times the chance of its likeliest reaction that leaves its central atom there. It has a range where a product can fall back or carry that atom off, or where the whole molecule, if it ignored its neighbours, would fill most sites but leaves within a second, as the further step that uses that state up takes a second or no time. Where r²SCAN+rVV10 has a by-product leave within that second, its calculated exit is the further step, and gives no range. By our own criterion the inhibitor stays where a lone molecule takes the layer's form within 100 s at 100 Pa, and then can't return to the gas within a second. A form that loses an H to a metal, or an acidic one to a bare metallic nitride's N or a metal's adsorbed O (whose hop to the metal is assumed), stays instead unless it's over 0.2 eV uphill in free energy, with that H adsorbed or gone as H₂ at 0.1 Pa, and always where we lack the H's energy. The layer is then taken to be complete, unless heat removes one of its molecules, or takes one over the top of a scission on a metal (other than a β hydrogen's), within a second, which may only thin it, and the precursor then has no rate. Nor has it where a form that wouldn't last crosses such a top, or loses one of two fragments other than H, sooner than it returns to the gas. Otherwise, where no form stays the surface is taken to be clean, though a few molecules may still break there, and where only another form does, whose layer wasn't calculated, the precursor has no rate. A layer is full by our own cut-off on what a further molecule gains, and a missing molecule's site is as it was before the inhibitor came. Further bonds, cross-links and reactions of a molecule's leftover ligands are left out, and only a few sorts of loss were searched. A form that has given off a by-product is assumed not to return, though on a hydroxylated oxide it might, by taking a neighbouring OH's proton.", "the_inhibitor's_fate": {"W(110)": {"note": "These leave out a possible way of decomposing, which wasn't searched.", "r²SCAN+rVV10": ["thins or decomposes", "thins or decomposes", "thins or decomposes"], "rev-vdW-DF2": ["thins or decomposes", "thins or decomposes", "thins or decomposes"], "optB88-vdW": ["thins or decomposes", "thins or decomposes", "thins or decomposes"]}, "Si₃N₄": {"r²SCAN+rVV10": ["reacts too slowly to stay", "reacts too slowly to stay", "reacts too slowly to stay"], "rev-vdW-DF2": ["reacts too slowly to stay", "reacts too slowly to stay", "reacts too slowly to stay"], "optB88-vdW": ["reacts too slowly to stay", "reacts too slowly to stay", "reacts too slowly to stay"], "HSE06-D3(BJ)": ["reacts too slowly to stay", "reacts too slowly to stay", "reacts too slowly to stay"], "ωB97M-V": ["reacts too slowly to stay", "reacts too slowly to stay", "reacts too slowly to stay"]}}, "log10_of_the_precursor's_uptake_on_W(110)_over_that_on_Si₃N₄": {"without the inhibitor": {"r²SCAN+rVV10": [0.8, 2.3, 3.5], "rev-vdW-DF2": [3.5, 4.9, 5.8], "optB88-vdW": [0.3, 1.9, 3.3], "spread": [3.2, 3.0, 2.5]}}, "at_250_C": {"the inhibitor": "By r²SCAN+rVV10, on W(110) the inhibitor thins or decomposes, and on Si₃N₄ it reacts too slowly to stay. On W(110) heat breaks up a better-held molecule of the layer in very roughly 10^-11 s (C₅H₁₄NSi* → CH₂* + C₄H₁₂NSi*, -0.3 eV), though its fragments may rejoin. What that leaves can differ from the calculated gap. On W(110) H₂O removes a better-held molecule of the layer in about 10^1 s (C₅H₁₄NSi* + H₂O → SiMe₃(NMe₂) + OH*, +0.4 eV), which may only thin it, as it's crowded. What that leaves can differ from the calculated gap.", "without the inhibitor": "By r²SCAN+rVV10, on W(110) the precursor binds by 4.0 eV and stays, and is assumed to be taken up at every collision, which is an upper limit, as any barrier on its way in is left out. On Si₃N₄ the precursor is taken up by reacting (N–H* + Hf(NMe₂)₄ → N–Hf(NMe₂)₃* + HNMe₂), at about 10^2 s⁻¹. Its calculated uptake is at least tenfold faster on W(110) by all 3 methods. It's over 1 s⁻¹ on both by r²SCAN+rVV10 and optB88-vdW."}}, "run_times": {"about": "Measured hours of all the calculations that this pair draws on, most of which other records share. A card is a GPU.", "programs": ["dft", "dft", "PET-MAD-S 1.6.0", "simple-dftd3 1.7"], "r²SCAN+rVV10": {"core_hours": 1381.05}, "rev-vdW-DF2": {"core_hours": 103.25}, "optB88-vdW": {"core_hours": 105.28}, "HSE06-D3(BJ)": {"core_hours": 0.09, "card_hours": 0.07}, "ωB97M-V": {"core_hours": 0.22, "card_hours": 0.15}, "searches, and other runs": {"core_hours": 340.18, "card_hours": 0.16}}}